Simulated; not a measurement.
{"formula": "WO3", "space_group": "P6_3cm", "property": "infrared spectrum", "method": {"name": "r²SCAN, from the harmonic vibrations at Γ and the Born charges", "program": "dft", "known_error": "In our tests of r²SCAN on 200 measured infrared and Raman lines of 41 crystals, half of the frequencies were within 1.6% and nine in ten within 7%, soft ones worst, but no intensity was compared with a measurement."}, "notes": ["By symmetry, the optical modes are 12E2, seen in Raman spectra alone; 6A1 + 11E1, seen in both Raman and infrared spectra; and 5A2 + 5B1 + 7B2, seen in neither.", "Only a few kinds of bond are examined in naming a mode's motion, so it may also stretch others.", "The lines are at their harmonic, transverse frequencies, and a negative one is imaginary. Stability away from Γ wasn't calculated. Intensities are areas, averaged over directions and for a mole of the formula as it's written. A relative one has the largest as 100, and is null where symmetry forbids the line. Brackets give the direction of the field that is absorbed. Only the main shares of the kinetic energy are given.", "The values leave out spin–orbit coupling.", "The remaining notes are on the crystal's structure and ground state.", "The gap in r²SCAN is typically 20 to 30% too narrow, by our tests.", "With spin–orbit coupling a gap in r²SCAN is usually too narrow, so it needn't be nearer the real one than the gap without."], "caution": "Some of these results are doubtful; see the notes after them.", "values": {"infrared_active_lines": 17, "strongest_line_cm-1": null, "as_calculated_for_the_unstable_structure": {"strongest_line_cm-1": 657, "its_intensity_km_per_mol": 3909, "total_intensity_km_per_mol": 8920, "highest_polar_longitudinal_frequency_cm-1": 1055, "lines": [{"frequency_cm-1": -35, "symmetry": "A2", "relative_intensity": null, "raman_active": false, "kinetic_energy": "O 96%"}, {"frequency_cm-1": 22, "symmetry": "E2", "relative_intensity": null, "raman_active": true, "kinetic_energy": "O 93%"}, {"frequency_cm-1": 69, "symmetry": "E2", "relative_intensity": null, "raman_active": true, "kinetic_energy": "W 88%"}, {"frequency_cm-1": 84, "symmetry": "B2", "relative_intensity": null, "raman_active": false, "kinetic_energy": "W 90%"}, {"frequency_cm-1": 92, "symmetry": "E2", "relative_intensity": null, "raman_active": true, "kinetic_energy": "W 87%"}, {"frequency_cm-1": 105, "symmetry": "A1 (∥ c)", "relative_intensity": 0, "raman_active": true, "kinetic_energy": "W 97%"}, {"frequency_cm-1": 160, "symmetry": "E1 (⊥ c)", "relative_intensity": 6, "raman_active": true, "kinetic_energy": "W 68%, O 32%"}, {"frequency_cm-1": 187, "symmetry": "E2", "relative_intensity": null, "raman_active": true, "kinetic_energy": "W 60%, O 40%"}, {"frequency_cm-1": 195, "symmetry": "B1", "relative_intensity": null, "raman_active": false, "kinetic_energy": "W 61%, O 39%"}, {"frequency_cm-1": 212, "symmetry": "E1 (⊥ c)", "relative_intensity": 2, "raman_active": true, "kinetic_energy": "W 75%, O 25%"}, {"frequency_cm-1": 216, "symmetry": "B2", "relative_intensity": null, "raman_active": false, "kinetic_energy": "W 71%, O 29%"}, {"frequency_cm-1": 236, "symmetry": "E1 (⊥ c)", "relative_intensity": 30, "raman_active": true, "kinetic_energy": "O 92%"}, {"frequency_cm-1": 246, "symmetry": "A2", "relative_intensity": null, "raman_active": false, "kinetic_energy": "W 83%, O 17%"}, {"frequency_cm-1": 261, "symmetry": "B2", "relative_intensity": null, "raman_active": false, "kinetic_energy": "O 92%"}, {"frequency_cm-1": 265, "symmetry": "E2", "relative_intensity": null, "raman_active": true, "kinetic_energy": "O 94%"}, {"frequency_cm-1": 290, "symmetry": "A1 (∥ c)", "relative_intensity": 18, "raman_active": true, "kinetic_energy": "O 84%, W 16%"}, {"frequency_cm-1": 294, "symmetry": "E1 (⊥ c)", "relative_intensity": 0, "raman_active": true, "kinetic_energy": "O 100%"}, {"frequency_cm-1": 303, "symmetry": "E2", "relative_intensity": null, "raman_active": true, "kinetic_energy": "O 88%"}, {"frequency_cm-1": 316, "symmetry": "E1 (⊥ c)", "relative_intensity": 7, "raman_active": true, "kinetic_energy": "O 92%"}, {"frequency_cm-1": 326, "symmetry": "A1 (∥ c)", "relative_intensity": 1, "raman_active": true, "kinetic_energy": "O 97%"}, {"frequency_cm-1": 329, "symmetry": "B1", "relative_intensity": null, "raman_active": false, "kinetic_energy": "O 80%, W 20%"}, {"frequency_cm-1": 329, "symmetry": "E1 (⊥ c)", "relative_intensity": 0, "raman_active": true, "kinetic_energy": "O 94%"}, {"frequency_cm-1": 333, "symmetry": "E2", "relative_intensity": null, "raman_active": true, "kinetic_energy": "O 98%"}, {"frequency_cm-1": 341, "symmetry": "B1", "relative_intensity": null, "raman_active": false, "kinetic_energy": "O 92%"}, {"frequency_cm-1": 352, "symmetry": "E1 (⊥ c)", "relative_intensity": 0, "raman_active": true, "kinetic_energy": "O 88%"}, {"frequency_cm-1": 384, "symmetry": "A2", "relative_intensity": null, "raman_active": false, "kinetic_energy": "O 95%"}, {"frequency_cm-1": 396, "symmetry": "B1", "relative_intensity": null, "raman_active": false, "kinetic_energy": "O 99%"}, {"frequency_cm-1": 401, "symmetry": "B2", "relative_intensity": null, "raman_active": false, "kinetic_energy": "O 76%, W 24%"}, {"frequency_cm-1": 409, "symmetry": "E2", "relative_intensity": null, "raman_active": true, "kinetic_energy": "O 72%, W 28%"}, {"frequency_cm-1": 415, "symmetry": "E1 (⊥ c)", "relative_intensity": 12, "raman_active": true, "kinetic_energy": "O 71%, W 29%"}, {"frequency_cm-1": 442, "symmetry": "E2", "relative_intensity": null, "raman_active": true, "kinetic_energy": "O 99%"}, {"frequency_cm-1": 450, "symmetry": "A2", "relative_intensity": null, "raman_active": false, "kinetic_energy": "O 100%"}, {"frequency_cm-1": 458, "symmetry": "A1 (∥ c)", "relative_intensity": 0, "raman_active": true, "kinetic_energy": "O 100%"}, {"frequency_cm-1": 462, "symmetry": "B2", "relative_intensity": null, "raman_active": false, "kinetic_energy": "O 99%"}, {"frequency_cm-1": 633, "symmetry": "E2", "relative_intensity": null, "raman_active": true, "kinetic_energy": "O 97%", "motion": "stretches W–O"}, {"frequency_cm-1": 657, "symmetry": "E1 (⊥ c)", "relative_intensity": 100, "raman_active": true, "kinetic_energy": "O 97%", "motion": "stretches W–O"}, {"frequency_cm-1": 672, "symmetry": "A1 (∥ c)", "relative_intensity": 23, "raman_active": true, "kinetic_energy": "O 97%", "motion": "stretches W–O"}, {"frequency_cm-1": 717, "symmetry": "B2", "relative_intensity": null, "raman_active": false, "kinetic_energy": "O 97%", "motion": "stretches W–O"}, {"frequency_cm-1": 729, "symmetry": "E2", "relative_intensity": null, "raman_active": true, "kinetic_energy": "O 97%", "motion": "stretches W–O"}, {"frequency_cm-1": 766, "symmetry": "A1 (∥ c)", "relative_intensity": 27, "raman_active": true, "kinetic_energy": "O 98%", "motion": "stretches W–O"}, {"frequency_cm-1": 784, "symmetry": "B1", "relative_intensity": null, "raman_active": false, "kinetic_energy": "O 90%", "motion": "stretches W–O"}, {"frequency_cm-1": 799, "symmetry": "A2", "relative_intensity": null, "raman_active": false, "kinetic_energy": "O 92%", "motion": "stretches W–O"}, {"frequency_cm-1": 810, "symmetry": "E1 (⊥ c)", "relative_intensity": 0, "raman_active": true, "kinetic_energy": "O 91%", "motion": "stretches W–O"}, {"frequency_cm-1": 1004, "symmetry": "E2", "relative_intensity": null, "raman_active": true, "kinetic_energy": "O 99%", "motion": "stretches W–O"}, {"frequency_cm-1": 1025, "symmetry": "B2", "relative_intensity": null, "raman_active": false, "kinetic_energy": "O 97%", "motion": "stretches W–O"}, {"frequency_cm-1": 1055, "symmetry": "E1 (⊥ c)", "relative_intensity": 0, "raman_active": true, "kinetic_energy": "O 99%", "motion": "stretches W–O"}]}}, "structure": {"cell": {"a": 7.385, "c": 7.674}, "sites": [["W", "6c", 0.471, 0, 0], ["O", "6c", 0.4969, 0, 0.2303], ["O", "12d", 0.2086, 0.4253, 0.4775]], "relaxed_in": "r²SCAN", "starting_structure": "a calculated one from the Materials Project"}, "ground_state": {"method": "r²SCAN", "program": "dft", "energy_above_hull_meV_per_atom": 11, "magnetic_order": "none"}, "notes_on_the_results": {"notes": ["No line or strength counts as a value, since the structure is unstable.", "The Born charges, as means over directions and each element's atoms, are 8.43 for W and −2.81 for O. A line's dipole needn't follow from the mean Born charges, since their principal values run from 6.27 to 10.71 for W and from −6.49 to −0.90 for O.", "An imaginary frequency means that in r²SCAN the crystal would distort along that vibration. Moving the atoms along the vibration at 35i cm⁻¹ would lower the space group to P6_3.", "The remaining notes are on the crystal's structure and ground state.", "The crystal lies 11 meV per atom above another structure of this formula, a measured one (COD 2106293) in space group P-1."]}, "run_times": {"this_property": ["r²SCAN DFPT Γ-point phonons, permittivity and Born charges with their ground state (24 atoms, 4×4×4 k-mesh, further k-points of its own for the field's response): 1.7 min on 16 vCPUs (AMD EPYC)."]}}